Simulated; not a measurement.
{"formula": "BaSiF6", "space_group": "R-3m", "property": "point defect", "of": {"defect": "Al on Si's site"}, "method": {"name": "r²SCAN supercell at one k-point, searched from several starting structures in PBEsol, relaxed in VASP, given its energies by single points in our DFT code, corrected for its size, and set against HSE06's band edges", "program": "VASP 6.6.1 for the supercells' structures, with our DFT code for their energies, our DFT code for the band edges and the permittivity, and pydefect 0.10.1 for the correction", "known_error": "Twenty-four acceptors' levels were 0.26 eV from measured ones on average, and mostly too deep, and localised holes were up to 0.8 eV too deep; formation energies were 0.5 eV off for Schottky and Frenkel pairs, nearly all in halides, and a like calculation of neutral oxygen vacancies was 0.8 eV off. All those tests but the oxygen vacancies' had VASP's energies for the supercells, and not our DFT code's. The cells weren't relaxed again in our DFT code, which would usually change the energies only slightly. A capture's relaxation and emission peak are more sensitive to that."}, "notes": ["Charges from +1 to −1 were calculated, in a supercell of 64 atoms whose images lie 9.5 Å apart. There, at one mean-value k-point, away from Γ, VASP relaxed eight defect structures with PBEsol, and then, with r²SCAN, the best at each charge that the defect held. A relaxation stops, often at its first step in the second functional, once it is predicted to gain under 4 meV more in the first or 8 meV in the second, and that gain is counted. One that runs out of steps may have up to 50 meV left. The size correction (after Kumagai and Oba) uses a static permittivity of 7.1 to 7.4 by axis.", "The remaining notes are on the crystal's structure and ground state.", "The gap of a halide in r²SCAN is typically 25 to 35% too narrow, by our tests."], "caution": "Some of these results are doubtful; see the notes after them.", "structure": {"cell": {"a": 7.199, "c": 6.981}, "sites": [["Ba", "3a", 0, 0, 0], ["Si", "3b", 0, 0, 0.5], ["F", "18h", 0.1099, 0.8901, 0.643]], "relaxed_in": "r²SCAN", "starting_structure": "a measured one from the Crystallography Open Database"}, "values": {"host_band_gap_eV": 10.16, "stable_charges": [0, -1], "further_charges_may_be_stable": true, "transition_levels": [{"charges": "0/-1", "above_valence_band_eV": 2.56, "below_conduction_band_eV": 7.6, "kind": "hole localised at the defect"}], "formation_energy_with_fermi_level_at_valence_band_top_eV": {"0": 0.68, "-1": 3.24}, "formation_energy_with_fermi_level_in_mid_gap_eV": -1.84, "growth_for_these_energies": {"favours_the_defect": "most", "chemical_potentials_from_elements_at_0_K_eV": {"Al": -12.21, "Si": -13.37}, "in_equilibrium_with": ["F₂ gas at 1000 K and 1 bar", "solid BaAlF₅ from the Materials Project"]}, "unpaired_electrons": {"0": 1, "-1": 0}, "capture_of_a_carrier": {"charge_before": 0, "captures": "electron", "zero_phonon_line_eV": 7.6, "relaxation_energy_eV": 2.5, "mean_phonon_energy_meV": 59, "huang_rhys_factor": 42.1, "classical_barrier_to_nonradiative_capture_eV": 2.6, "emission_peak_if_radiative_eV": 5.1, "emission_width_at_300_K_eV": 1.0}}, "ground_state": {"method": "r²SCAN", "program": "our DFT code", "energy_above_hull_meV_per_atom": 0, "magnetic_order": "none"}, "notes_on_the_results": {"notes": ["Aligned by the mean electrostatic potential, HSE06's valence-band top lies 1.15 eV below r²SCAN's, and its conduction-band bottom 0.25 eV above r²SCAN's, whose gap is 8.77 eV with the supercell's settings. Unless it is said below, a deep level stays put while those edges move, so its depth changes by that edge's shift.", "The formation energies and levels are from single points in our DFT code with r²SCAN, at the same k-point, on the structures that VASP relaxed: the perfect cell's and the defect's at charges of +1, 0 and −1, and also as the trapped hole distorts it. The elements' energies are our DFT code's too, as the chemical potentials are. The structures, the spins, the orbitals that decide which states count and the relaxation that follows a capture are VASP's. So are r²SCAN's own gap and band edges above, and the energy by which the perfect crystal traps a carrier, which therefore compares only roughly with the energies here.", "At the level (0/−1) the hole is localised on a pair of F that were 2.51 Å apart. Its energy is taken from the orbital that it empties, in the distorted cell with that orbital filled, since r²SCAN would spread it out, and moves with the valence-band top from r²SCAN to HSE06. It isn't known whether the defect can turn positive, since no starting structure put a second hole into the first one's distortion.", "At a charge of −1, it has 6 F at 1.81 Å, where Si had 6 F at 1.69 Å. At a charge of 0 the defect has the localised hole. It is shared by two F, which close from 2.51 to 1.99 Å and hold 49% of its orbital each.", "At a charge of 0 the defect can capture an electron from the conduction-band bottom, which frees 7.60 eV. The atoms then move, by 4.3 amu^½ Å in mass-weighted distance, and give 2.50 eV to phonons, so the emission peaks at 5.10 eV. Of that relaxation, 0.73 eV is the correction for the cell's size, mostly for the ions' polarisation beyond it. The motion and its forces are only those within the cell. By the forces that set off that motion, the phonons' mean energy is 59 meV, and so the Huang–Rhys factor is 42. That makes the band 0.91 eV wide at half its height in the cold, and 1.00 eV at 300 K. The two states' parabolas cross 2.6 eV up, which is the classical barrier to capture without light. Any error in HSE06's gap passes into these energies. Stiff modes rule the phonons' mean energy, so the Huang–Rhys factor is a lower bound. The electron is taken from its band's edge, though by this method it first traps itself in this crystal, by 0.97 eV, which would lower the zero-phonon line by as much. In our tests in GaN, this method's emission peaks were 0.15 to 0.9 eV too low.", "By this method a hole also traps itself in the perfect crystal, by 1.35 eV, so no more than the rest of its depth binds it to the defect.", "F₂ is taken as no richer than at 1000 K and 1 bar, and all else is at 0 K. With the Fermi level less than 6.92 eV below the conduction-band bottom its energy is below zero, so it would form until it had pushed the Fermi level back.", "Only the nearest neighbours are listed, so longer bonds may be left out. HSE06 often makes so wide a gap too narrow, by a few tenths of an eV or, in the widest, by over 2 eV, so levels may lie further from one edge or both than is given, and one just inside the true gap may be missed. The edges' error also passes into the formation energies of charged states, and of those with a shallow or localised carrier."]}, "run_times": {"this_property": ["Our DFT code, r²SCAN single point, 6 runs: from 5 s (8 atoms, 100 k-points) to 48 s (64 atoms, 1 k-point) on 4 vCPUs, summing to 2.6 min.", "Our DFT code, HSE06 single point (8 atoms, 54 k-points): 10 s on 16 vCPUs (AMD EPYC).", "Our DFT code, r²SCAN single point with band energies, 2 runs (8 atoms, 160 k-points): 6 s (bands at 4 k-points) and 6 s (bands at 18 k-points) on 4 vCPUs.", "Our DFT code, r²SCAN DFPT Γ-point phonons, permittivity and Born charges with their ground state (8 atoms, 100 k-points, further k-points of its own for the field's response): 11 s on 16 vCPUs (AMD EPYC).", "pydefect, finite-size charge corrections, 16 runs: 2 to 3 s each on 4 vCPUs (AMD EPYC), summing to 37 s.", "Its runs, timed or not, include those on the perfect crystal, and any on an element, but not those behind its hull of competing phases."]}}